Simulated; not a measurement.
{"formula": "La5YTe6", "space_group": "C2/m", "property": "electric field gradients and quadrupole couplings", "method": {"name": "r²SCAN+rVV10", "program": "dft", "known_error": "In our tests on 74 crystals, 83 quadrupole couplings of various elements lay typically 10% from the measured ones, and within 25% four times in five, though small ones can be far off."}, "notes": ["The gradients are for atoms at rest. Vzz is the tensor's principal value of largest size. A coupling is the size of eQVzz/h, for the isotope's tabulated quadrupole moment Q (Stone, IAEA, INDC(NDS)-0833, 2021). A site's number counts its element's sites in the structure's order.", "Spin–orbit coupling is left out, which can move the gradients at and beside Te. In our tests it moved some heavy elements' by next to nothing, and Bi's in Bi₂Se₃ by over half."], "caution": "Some of these results are doubtful; see the notes after them.", "structure": {"cell": {"a": 7.845, "b": 13.577, "c": 7.859, "beta": 109.4}, "sites": [["La", "2a", 0, 0, 0], ["La", "4g", 0, 0.3272, 0], ["La", "4h", 0, 0.1658, 0.5], ["Y", "2d", 0, 0.5, 0.5], ["Te", "4i", 0.2607, 0, 0.7484], ["Te", "8j", 0.2415, 0.3385, 0.7418]], "relaxed_in": "r²SCAN+rVV10", "starting_structure": "a calculated one from the Alexandria database"}, "values": {"sites": {"La1": {"Vzz_1e21_V_per_m2": 3.21, "asymmetry": 0.03, "Vzz_axis": "towards a neighbouring Te", "isotope": "139La", "quadrupole_coupling_size_MHz": 16.0, "highest_NQR_line_MHz": 3.43}, "La2": {"Vzz_1e21_V_per_m2": -1.79, "asymmetry": 0.03, "Vzz_axis": "towards a neighbouring Te", "isotope": "139La", "quadrupole_coupling_size_MHz": 8.94, "highest_NQR_line_MHz": 1.92}, "La3": {"Vzz_1e21_V_per_m2": -0.47, "asymmetry": 0.2, "Vzz_axis": "towards a neighbouring Te", "isotope": "139La", "quadrupole_coupling_size_MHz": 2.34, "highest_NQR_line_MHz": 0.499}, "Y": {"Vzz_1e21_V_per_m2": 0.55, "asymmetry": 0.15}, "Te1": {"Vzz_1e21_V_per_m2": 3.44, "asymmetry": 0.15}, "Te2": {"Vzz_1e21_V_per_m2": 3.35, "asymmetry": 0.12}}}, "ground_state": {"method": "r²SCAN+rVV10", "program": "dft", "energy_above_hull_meV_per_atom": 9, "magnetic_order": "none"}, "notes_on_the_results": {"notes": ["At La3, a coarser mesh of k-points changes the gradient by 16%.", "At Y, Te1 and Te2, a coarser mesh of k-points may change the gradient by up to a quarter, or by 0.04 × 10²¹ V/m² where it is small."]}, "run_times": {"this_property": ["r²SCAN+rVV10 single point with electric field gradients, 2 runs (12 atoms): 29 s (252 k-points) and 42 s (8×8×8 k-mesh) on 16 vCPUs (AMD EPYC)."]}}